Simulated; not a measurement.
{"formula": "C18H17BrN2O2", "space_group": "P2_1", "property": "refractive index and optical absorption", "method": {"name": "r²SCAN+rVV10 by independent particles, moved to HSE06's gap, without excitons, local fields, phonons or spin–orbit coupling", "program": "dft", "known_error": "In our tests on three crystals of molecules or rare-gas atoms the refractive index was 6 to 9% too high, partly because their relaxed cells are denser than the measured ones."}, "notes": ["Local fields, which are strong in a molecule or a molecular ion, would lower the index most along its bonds, and can halve the birefringence, though they hardly changed a carbonate's.", "The onsets rest on HSE06's gap, which is too narrow in such crystals, and leave out excitons, which lower a real edge and so take back much of that error, or reverse it. In our two tests, that gap lay 0.3 and 0.4 eV above the measured edge of absorption.", "Coordinates of k are in the reciprocal axes of the conventional cell.", "The remaining notes are on the crystal's structure and ground state.", "In a crystal of molecules, the gap in r²SCAN+rVV10 was typically 35 to 45% narrower than by G₀W₀ in our tests."], "values": {"refractive_index_at_long_wavelengths": 1.81, "electronic_permittivity": 3.28, "refractive_index_at_589_nm": 1.86, "refractive_index_at_589_nm_by_polarisation": {"at 17° from a": 1.73, "at 12° from c": 1.89, "along b": 1.96}, "birefringence_at_long_wavelengths": 0.206, "birefringence_at_589_nm": 0.235, "abbe_number": 21, "onset_of_direct_absorption_at_1_per_μm_eV": 4.25, "onset_above_band_gap_eV": 0.18, "onset_of_direct_absorption_at_10_per_μm_eV": 4.25, "direct_absorption_at_589_nm_per_μm": 0, "efficiency_of_an_ideal_solar_cell_0.5_μm_thick_by_direct_absorption_percent": 0.0}, "structure": {"cell": {"a": 4.398, "b": 9.325, "c": 18.249, "beta": 94.63}, "sites": [["C", "2a", 0.0085, 0, 0.05], ["C", "2a", 0.0185, 0.5613, 0.8814], ["C", "2a", 0.1349, 0.9256, 0.5748], ["C", "2a", 0.1155, 0.5115, 0.6984], ["C", "2a", 0.1635, 0.005, 0.1861], ["C", "2a", 0.1595, 0.553, 0.0121], ["C", "2a", 0.1439, 0.2068, 0.8193], ["C", "2a", 0.1619, 0.3121, 0.7659], ["C", "2a", 0.2158, 0.6771, 0.8754], ["C", "2a", 0.2455, 0.3849, 0.5289], ["C", "2a", 0.2985, 0.0794, 0.8102], ["C", "2a", 0.3056, 0.4233, 0.6625], ["C", "2a", 0.3587, 0.6671, 0.0056], ["C", "2a", 0.3365, 0.294, 0.7043], ["C", "2a", 0.3861, 0.7291, 0.937], ["C", "2a", 0.4414, 0.4575, 0.592], ["C", "2a", 0.4655, 0.0608, 0.7487], ["C", "2a", 0.4914, 0.1647, 0.6957], ["H", "2a", -0.0719, 0.4739, 0.3742], ["H", "2a", 0.0108, 0.2218, 0.8662], ["H", "2a", 0.0766, 0.5792, 0.4987], ["H", "2a", 0.0341, 0.6178, 0.6838], ["H", "2a", 0.1341, 0.505, 0.0654], ["H", "2a", 0.1654, 0.9117, 0.0446], ["H", "2a", 0.3687, -0.0425, 0.5669], ["H", "2a", 0.1246, 0.8095, 0.5791], ["H", "2a", 0.2991, 0.0902, 0.2137], ["H", "2a", 0.2376, 0.726, 0.8221], ["H", "2a", 0.3233, 0.9224, 0.1709], ["H", "2a", 0.286, -0.0066, 0.8497], ["H", "2a", 0.3311, 0.9086, 0.4077], ["H", "2a", 0.3788, 0.6464, 0.3514], ["H", "2a", 0.4248, 0.1388, 0.4539], ["H", "2a", 0.4942, 0.7071, 0.0535], ["H", "2a", 0.4566, 0.3173, 0.0682], ["O", "2a", 0.2536, 0.2525, 0.5218], ["O", "2a", 0.4526, 0.6081, 0.5855], ["N", "2a", 0.0275, 0.4447, 0.7604], ["N", "2a", 0.07, 0.4729, 0.4864], ["Br", "2a", 0.3475, 0.3789, 0.2639]], "relaxed_in": "r²SCAN+rVV10", "starting_structure": "a measured one from the Crystallography Open Database"}, "ground_state": {"method": "r²SCAN+rVV10", "program": "dft", "energy_above_hull_meV_per_atom": 209, "magnetic_order": "none"}, "notes_on_the_results": {"notes": ["Every transition is moved up by 0.76 eV, which makes the least direct gap 4.25 eV, as in HSE06. The band gap in HSE06 is 4.07 eV, and without phonons nothing is absorbed between the two.", "The transition across r²SCAN+rVV10's least direct gap, at the zone-boundary point k = (0, 0, 0.5), is weak: its Kane energy 2|p|²/m is 0.41 eV, as a mean over polarisations. That is summed over the 2 transitions within about 0.03 eV of the lowest. The first transition at that point whose mean Kane energy is 1 eV or more lies 0.67 eV higher. But absorption is strong just above that gap, so the transition across the least direct gap doesn't describe the edge.", "The polarisations' onsets lie close together: their spread, from where one reaches 1 per μm to where all do, is 0.04 eV.", "Up to 11 eV, the mean ε₂, smoothed by 0.1 eV, has 6 peaks, of which the lowest in energy and the most prominent are 2.4 at 4.3 eV, 3.1 at 4.9 eV, 4.4 at 6.0 eV and 2.1 at 9.1 eV.", "The remaining notes are on the crystal's structure and ground state.", "Its volume ends 6% smaller than in the measured structure from which it began. The calculation leaves out thermal and zero-point expansion."]}, "run_times": {"this_property": ["HSE06 single point with band energies (80 atoms, 10 k-points, bands at 7 k-points): 57 s on 32 vCPUs (Intel Xeon).", "r²SCAN+rVV10 single point with independent-particle optics (80 atoms, 30 k-points, 304 bands, k·p interpolation between the k-points): 56 s on 16 vCPUs (AMD EPYC).", "r²SCAN+rVV10 single point with independent-particle optics (80 atoms, 30 k-points, 1 k-point for the optics, 110 empty bands): 39 s on 16 vCPUs (AMD EPYC).", "Together these used 56 vCPU-minutes."]}}